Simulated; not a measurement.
{"formula": "Ba3PtAu", "space_group": "Cmmm", "property": "plasma frequency and Fermi velocity", "method": {"name": "r²SCAN", "program": "The DFT code and BoltzTraP2 26.3.1", "known_error": "In our tests on 28 metals, its plasma frequencies missed the measured ones by 13% in the median and were mostly too high, most of all in the magnets Fe and FeSn, at 1.7 and 2.6 times the measured."}, "notes": ["BoltzTraP2 interpolated the bands from 4320 irreducible k-points. The sums over the Fermi surface are at 300 K, without spin–orbit coupling. The plasma frequency is Drude's, unscreened. All electrons are taken to have one mean free path λ, which isn't calculated. Correlations that make electrons heavier are left out."], "structure": {"cell": {"a": 11.088, "b": 15.576, "c": 4.501}, "sites": [["Ba", "4i", 0, 0.3501, 0], ["Ba", "8q", 0.1822, 0.1235, 0.5], ["Pt", "4e", 0.25, 0.25, 0], ["Au", "2a", 0, 0, 0], ["Au", "2c", 0.5, 0, 0.5]], "relaxed_in": "r²SCAN", "starting_structure": "a calculated one from the Alexandria database"}, "values": {"plasma_frequency_eV": 1.85, "rms_fermi_velocity_1e5_m_per_s": 2.51, "resistivity_times_mean_free_path_1e-16_ohm_m2": 41.0, "lowest_plasma_frequency_eV": 1.71, "highest_plasma_frequency_eV": 2.03, "resistivity_times_mean_free_path_along_best_axis_1e-16_ohm_m2": 36.2, "resistivity_times_mean_free_path_along_worst_axis_1e-16_ohm_m2": 45.6}, "ground_state": {"method": "r²SCAN", "program": "dft", "energy_above_hull_meV_per_atom": 69, "magnetic_order": "none"}, "notes_on_the_results": {"notes": ["The plasma frequency is 2.03 eV along c, 1.79 along a and 1.71 along b, with a root mean square of 1.85. On their own k-mesh, these sums have 0.81 states per eV and atom at the Fermi level.", "The resistivity times λ is 36.2 × 10⁻¹⁶ Ω m² along c, 42.5 along a and 45.6 along b, with a harmonic mean of 41.0."]}, "run_times": {"this_property": ["r²SCAN single point with band energies, 15 runs (10 atoms, 120 k-points): from 10 s (bands at 42 k-points) to 59 s (bands at 1,080 k-points) on 16 vCPUs (AMD EPYC), summing to 8.6 min.", "BoltzTraP2, band interpolation and Boltzmann transport, 5 runs (10 atoms, 6 bands): from 2 s (42 irreducible k-points) to 12 s (1,605 irreducible k-points) on 4 vCPUs (AMD EPYC), summing to 23 s.", "BoltzTraP2, band interpolation and Boltzmann transport (10 atoms, 6 bands, 4,320 irreducible k-points): 64 s on 32 vCPUs (AMD EPYC).", "Together these used 2.9 vCPU-hours."]}}